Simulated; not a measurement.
{"formula": "CsGa3(SeO3)2F6", "space_group": "P6_3mc", "property": "spin–orbit splittings at the band edges", "method": {"name": "r²SCAN with spin–orbit coupling", "program": "dft", "known_error": "In our tests on 11 semiconductors with no atom heavier than tellurium, r²SCAN's split-off energies were typically 5% under the measured ones (in Carrier and Wei, arXiv:cond-mat/0403409), while its gaps are usually too narrow, and its spin splittings have had only one test against measurement (Sakano et al., arXiv:1205.3005)."}, "notes": ["The bands, and so the gap, were made self-consistent with spin–orbit coupling, with no atom moved.", "Coordinates of k are in the reciprocal axes of the conventional cell.", "The remaining notes are on the crystal's structure and ground state.", "The gap in r²SCAN is typically 20 to 30% too narrow, by our tests."], "structure": {"cell": {"a": 7.209, "c": 11.925}, "sites": [["Cs", "2b", "1/3", "2/3", 0.0001], ["Ga", "6c", 0.1663, 0.8337, 0.3061], ["Se", "2a", 0, 0, 0.094], ["Se", "2b", "1/3", "2/3", 0.5197], ["O", "6c", 0.1239, 0.8761, 0.1544], ["O", "6c", 0.2094, 0.7906, 0.4602], ["F", "6c", 0.1269, 0.8731, 0.8456], ["F", "6c", 0.4598, 0.5402, 0.2705]], "relaxed_in": "r²SCAN", "starting_structure": "a measured one from the Crystallography Open Database"}, "values": {"r²SCAN_gap_without_the_coupling_eV": 5.86, "r²SCAN_gap_with_the_coupling_eV": 5.84, "valence_top_at": "Γ", "conduction_bottom_at": "near k = (0.46, 0, 0.25)", "valence_spin_splitting_meV": 0, "valence_spin_splitting_coefficient_α_eV_Å": "under 0.05", "conduction_spin_splitting_meV": 10}, "ground_state": {"method": "r²SCAN", "program": "dft", "energy_above_hull_meV_per_atom": 0, "magnetic_order": "none"}, "notes_on_the_results": {"notes": ["Without the coupling, neither edge is a threefold level that lies clear of the other bands, so no split-off energy is given.", "Spins at the valence edge: the band's two branches lie within 1 meV of each other. Near Γ they have no splitting that is linear in k, or one with a coefficient under 0.05 eV Å.", "Spins at the conduction edge: the band's two branches lie 10 meV apart. The edge lies 0.138 Å⁻¹ from M, where time reversal makes them meet, and 6.1 meV lower than the band there. Near M they part by 2αk, with α of 0.15 eV Å along [2 1 0] and next to nothing across it. But the edge lies in a direction in which they part far less, so it has been moved by something else, and no linear coefficient describes it."]}, "run_times": {"this_property": ["r²SCAN+SOC single point with band energies (36 atoms, 32 k-points, with a search for the band edges over many further k-points): 2.1 min on 16 vCPUs (AMD EPYC)."]}}